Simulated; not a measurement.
{"formula": "Li2MoO3(TeO3)", "space_group": "P2_1/c", "property": "relaxed structure and ground state", "method": {"name": "PBEsol", "program": "dft", "in_general": "The crystal is relaxed with density functional theory in a plane-wave PAW code, using PBEsol, a GGA functional, with spin. DFT starts from a learned potential's guess (PET-MAD or PET-OMat) where that lies near the starting structure, and from the starting structure too where the guess goes far. A few collinear magnetic orders are tried wherever a moment survives, and the relaxation keeps the starting symmetry unless such an order lowers it. All this is at 0 K, for perfectly ordered crystals, without zero-point energy, spin–orbit coupling, a Hubbard U or long-range dispersion forces."}, "structure": {"cell": {"a": 5.338, "b": 13.065, "c": 8.414, "beta": 124.96}, "sites": [["Li", "4e", 0.037, 0.0667, 0.2346], ["Li", "4e", 0.264, 0.1478, 0.0209], ["Mo", "4e", 0.4735, 0.0921, 0.7547], ["Te", "4e", 0.1846, 0.7077, 0.9338], ["O", "4e", 0.1469, 0.0583, 0.7527], ["O", "4e", 0.1896, 0.6934, 0.7028], ["O", "4e", 0.227, 0.25, 0.6953], ["O", "4e", 0.3064, 0.0199, 0.1594], ["O", "4e", 0.3249, 0.0951, 0.5078], ["O", "4e", 0.3317, 0.6534, 0.4624]], "relaxed_in": "PBEsol", "starting_structure": "a measured one from the Crystallography Open Database", "before_relaxation": {"space_group": "P2_1/c", "cell": {"a": 5.383, "b": 13.003, "c": 8.454, "beta": 124.62}, "sites": [["Li", "4e", 0.0323, 0.07, 0.2329], ["Li", "4e", 0.2581, 0.1476, 0.0164], ["Mo", "4e", 0.4702, 0.0897, 0.7528], ["Te", "4e", 0.1861, 0.7078, 0.9346], ["O", "4e", 0.1642, 0.0534, 0.7641], ["O", "4e", 0.1935, 0.6919, 0.7115], ["O", "4e", 0.2164, 0.2489, 0.6916], ["O", "4e", 0.3038, 0.0197, 0.1633], ["O", "4e", 0.3102, 0.0909, 0.5079], ["O", "4e", 0.3346, 0.6559, 0.4671]]}}, "values": {"volume_Å3_per_atom": 12.02, "density_g_per_cm3": 4.61, "formation_energy_eV_per_atom": -1.848, "band_gap_eV": 2.89, "least_direct_gap_eV": 2.98, "magnetic_order": "none"}, "measured": ["Measured at 293 K: a = 5.383 Å, b = 13.003 Å, c = 8.454 Å and β = 124.62° (Nguyen and Halasyamani, Inorganic Chemistry, 2012; COD 4330275). The relaxed volume is 1.2% smaller. In the measured cell, the relaxed fractional coordinates put every atom within 0.11 Å of its measured place."], "notes_on_the_results": {"notes": ["Relaxed Li₂MoO₃(TeO₃): space group P2_1/c, 40 atoms in the primitive cell, 12.02 Å³ per atom, 4.61 g/cm³", "Neighbours: Li1 has 5 O (4 at 1.93 to 2.04 and 1 at 2.69 Å) [1 more O at 2.94 Å]. Li2 has 5 O at 1.97 to 2.29 Å. Mo has 6 O (3 at 1.75 to 1.79 and 3 at 2.09 to 2.34 Å) [MoO₆ octahedron, uneven bonds, angles 76 to 104°]. Te has 3 O (1 at 1.89, 1 at 1.94 and 1 at 1.97 Å) [TeO₃ trigonal pyramid]. O1 has 1 Mo at 1.79 Å and 2 Li at 1.94 and 2.29 Å. O2 has 1 Te at 1.97 Å, 1 Mo at 2.09 Å and 1 Li at 2.13 Å. O3 has 1 Te at 1.89 Å, 2 Li at 2.08 and 2.69 Å and 1 Mo at 2.34 Å. O4 has 1 Mo at 1.75 Å and 2 Li at 1.97 Å. O5 has 1 Mo at 1.75 Å and 1 Li at 1.93 Å. O6 has 1 Te at 1.94 Å, 2 Li at 2.04 and 2.08 Å and 1 Mo at 2.13 Å. The shortest Li–Li distance is 2.88 Å and Li–Mo 3.11 Å.", "Formation energy: −1.848 eV per atom, from bcc Li (space group Im-3m), bcc Mo (space group Im-3m), trigonal Te (space group P3_121) and O₂ molecules.", "Magnetism: no moments survive from a start with parallel spins.", "Band gap (PBEsol): 2.89 eV, indirect, from Γ to the zone-boundary point k = (0, 0.5, 0.5). The least direct gap is 2.98 eV, at Γ. Here k is in the reciprocal axes of the conventional cell."]}, "run_times": {"this_calculation": ["The learned potential PET-MAD, first guess at the structure, which DFT may not use (40 atoms): 56 s on 4 vCPUs (AMD EPYC).", "PBEsol single point (40 atoms, 20 k-points, spin-polarised): 66 s on 4 vCPUs (Intel Xeon).", "PBEsol single point (40 atoms, 80 k-points): 10 s on 16 vCPUs (AMD EPYC).", "PBEsol relaxation (40 atoms, 20 k-points, 10 steps): 55 s on 16 vCPUs (Intel Xeon).", "PBEsol single point with band energies, 3 runs (40 atoms, 20 k-points): from 9 s (bands at 28 k-points) to 26 s (bands at 80 k-points) on 16 vCPUs, summing to 46 s.", "Together these used 38 vCPU-minutes."]}}